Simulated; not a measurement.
{"formula": "Sr2PtAgAl4", "space_group": "Amm2", "property": "plasma frequency and Fermi velocity", "method": {"name": "r²SCAN", "program": "The DFT code and BoltzTraP2 26.3.1", "known_error": "In our tests on 28 metals, its plasma frequencies missed the measured ones by 13% in the median and were mostly too high, most of all in the magnets Fe and FeSn, at 1.7 and 2.6 times the measured."}, "notes": ["BoltzTraP2 interpolated the bands from 1304 irreducible k-points. The sums over the Fermi surface are at 300 K, without spin–orbit coupling. The plasma frequency is Drude's, unscreened. All electrons are taken to have one mean free path λ, which isn't calculated. Correlations that make electrons heavier are left out."], "values": {"plasma_frequency_eV": 4.29, "rms_fermi_velocity_1e5_m_per_s": 6.1, "resistivity_times_mean_free_path_1e-16_ohm_m2": 17.4, "lowest_plasma_frequency_eV": 3.62, "highest_plasma_frequency_eV": 4.9, "resistivity_times_mean_free_path_along_best_axis_1e-16_ohm_m2": 14.6, "resistivity_times_mean_free_path_along_worst_axis_1e-16_ohm_m2": 20.5}, "structure": {"cell": {"a": 7.42, "b": 4.27, "c": 11.599}, "sites": [["Sr", "2a", 0, 0, 0], ["Sr", "2b", 0.5, 0, 0.0984], ["Pt", "2a", 0, 0, 0.2698], ["Ag", "2b", 0.5, 0, 0.8246], ["Al", "4c", 0.1811, 0, 0.7261], ["Al", "4c", 0.3019, 0, 0.3725]], "relaxed_in": "r²SCAN", "starting_structure": "a calculated one from the Open Quantum Materials Database"}, "ground_state": {"method": "r²SCAN", "program": "dft", "energy_above_hull_meV_per_atom": 39, "magnetic_order": "none"}, "notes_on_the_results": {"notes": ["The plasma frequency is 4.90 eV along b, 4.25 along a and 3.62 along c, with a root mean square of 4.29. On their own k-mesh, these sums have 0.43 states per eV and atom at the Fermi level.", "The resistivity times λ is 14.6 × 10⁻¹⁶ Ω m² along b, 18.3 along a and 20.5 along c, with a harmonic mean of 17.4."]}, "run_times": {"this_property": ["r²SCAN single point with band energies (8 atoms, 240 k-points, bands at 83 k-points): 25 s on 4 vCPUs (AMD EPYC).", "r²SCAN single point with band energies, 6 runs (8 atoms, 240 k-points): from 15 s (bands at 320 k-points) to 23 s (bands at 204 k-points) on 16 vCPUs (AMD EPYC), summing to 1.8 min.", "BoltzTraP2, band interpolation and Boltzmann transport, 4 runs (8 atoms): from 7 s (5 bands, 83 irreducible k-points) to 15 s (6 bands, 1,304 irreducible k-points) on 4 vCPUs (AMD EPYC), summing to 41 s.", "Together these used 33 vCPU-minutes."]}}